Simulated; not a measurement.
{"formula": "YPuO5", "space_group": "C2/c", "property": "relaxed structure and formation energy", "method": {"name": "r²SCAN+U (U = 1 eV on Pu)", "program": "dft", "known_error": "On 18 oxides and halides of Np and Pu in our tests, each left out of the fit of its elements' energies, it missed measured formation enthalpies by 0.04 eV per atom on average, but, partly against estimated enthalpies, it put some halides 0.05 to 0.27 too low."}, "notes": ["A learned potential took the relaxation's first steps, and DFT finished it. No distortion of lower symmetry was looked for, except any that an order of spins or orbitals brings, so the crystal may be unstable against one.", "The values with spin–orbit coupling rest on a further run, with no atom moved and the spins started along c. All the others leave it out.", "The hull is built from a list of measured and predicted phases of these elements, in the same method. Most of those were relaxed by a learned potential and then loosely by DFT, which in a few left the potential's cell as it was.", "The energies of the metals with a U, and of O₂, F₂ and Cl₂, each have a shift that is fitted to measured formation enthalpies.", "The density takes Pu's mass number as 244.", "A label such as O1 counts that element's sites, in the structure's order.", "The formation energy is relative to hcp Y (ferromagnetic in r²SCAN, unlike the real metal; the moments lower that metal by about 40 meV per Y atom), Pu's fitted energy and O₂'s fitted energy.", "Our list of phases has no other structure of this formula, so none was compared.", "The moments on plutonium are the spins alone, without the orbital moment, which opposes the spin and is usually as large or larger. The real moments on plutonium, and their order, may be quite different, or they may vanish.", "Plutonium has no stable isotope, so this crystal is radioactive.", "Its gap is called direct or indirect in the zone of the magnetic cell, which is twice as large as the crystal's primitive cell and folds its bands.", "The formation energy isn't corrected for spin–orbit coupling.", "In our tests on NpO₂ and PuO₂, the gap in r²SCAN+U was 0.9 to 1.4 eV too narrow (against the measured gaps in McCleskey et al., J. Appl. Phys. 113, 013515, 2013).", "With spin–orbit coupling a gap in r²SCAN+U is usually too narrow, so it needn't be nearer the real one than the gap without.", "r²SCAN+U can choose the wrong magnetic order, or give one to a crystal that really has none."], "caution": "Some of these results are doubtful; see the notes after them.", "values": {"formation_energy_eV_per_atom": -2.874, "energy_above_hull_meV_per_atom": 153, "band_gap_eV": 1.89, "gap_is_direct": false, "least_direct_gap_eV": 1.93, "density_g_per_cm3": 6.44, "volume_Å3_per_atom": 15.21, "magnetic_order": "antiferromagnetic", "kind_of_order_is_decided_in_this_method": true, "net_moment_μB_per_formula_unit": 0.0, "band_gap_with_spin_orbit_eV": 1.49, "dimensions_of_bonding": 3, "is_polar": false, "nearest_neighbours_Å": {"Pu–O": 1.86, "Y–O": 2.24}, "neighbours": {"Y": "7 O at 2.24 to 2.55 Å [distorted YO₇ pentagonal bipyramid]", "Pu": "6 O (2 at 1.86, 2 at 1.97 and 2 at 2.13 Å) [PuO₆ octahedron, uneven bonds, angles 80 to 100°]", "O1": "2 Pu at 2.13 Å and 1 Y at 2.24 Å", "O2": "1 Pu at 1.97 Å and 2 Y at 2.29 and 2.55 Å", "O3": "1 Pu at 1.86 Å and 1 Y at 2.25 Å"}, "shortest_distances_of_other_pairs_Å": {"Y–Pu": 3.56}, "lowest_mixture_of_other_formulas": [{"formula": "YPuO4", "space_group": "R-3m", "share_of_atoms": 0.857, "formation_energy_eV_per_atom": -3.532, "structure_is_from": "OQMD"}, {"formula": "O2", "share_of_atoms": 0.143}], "energy_above_that_mixture_meV_per_atom": 153}, "structure": {"cell": {"a": 9.149, "b": 6.444, "c": 8.05, "beta": 116.21}, "sites": [["Y", "4e", 0, 0.4566, 0.25], ["Pu", "4a", 0, 0, 0], ["O", "4e", 0, 0.1096, 0.25], ["O", "8f", 0.0081, 0.3019, 0.9633], ["O", "8f", 0.2267, 0.013, 0.617]], "relaxed_in": "r²SCAN+U (U = 1 eV on Pu)", "before_relaxation": {"source": "a calculated one from the Alexandria database", "space_group": "C2/c", "cell": {"a": 9.249, "b": 6.512, "c": 8.095, "beta": 116.02}, "sites": [["Y", "4e", 0, 0.4559, 0.25], ["Pu", "4a", 0, 0, 0], ["O", "4e", 0, 0.1079, 0.25], ["O", "8f", 0.0079, 0.3012, 0.9627], ["O", "8f", 0.228, 0.013, 0.6175]]}}, "notes_on_the_results": {"notes": ["Through its 7 O, Y shares edges with 2 Y and 2 Pu, and corners with 4 Pu. Through its 6 O, Pu shares edges with 2 Y, and corners with 4 Y and 2 Pu (Pu–O–Pu 141°).", "Occupations of the f shells' natural orbitals, out of 1 for each spin, with U = 1 eV on Pu: Pu, majority 0.99, 0.58, 0.53, 0.36, 0.24 × 2, 0.21 and minority 0.48, 0.38, 0.26, 0.22, 0.20, 0.19, 0.01. These 5f orbitals are found without spin–orbit coupling, which would mix them, so the real states are combinations of them.", "The electrons with a U may settle in several states, and this is the lowest that a search found in this cell."]}, "run_times": {"relaxation_and_ground_state": ["The learned potential PET-OMat, first guess at the structure, which DFT may not use (14 atoms): 10 s on 4 vCPUs (AMD EPYC).", "r²SCAN+U single point, 8 runs (14 atoms): from 14 s (48 k-points, light settings) to 69 s (48 k-points, spin-polarised) on 4 vCPUs (Intel Xeon), summing to 5.8 min.", "r²SCAN+U single point, 13 runs (spin-polarised): from 15 s (28 atoms, 18 k-points, light settings) to 3.6 min (28 atoms, 120 k-points) on 16 vCPUs (Intel Xeon), summing to 9.4 min.", "r²SCAN+U search for the lowest filling of the orbitals, 2 runs (spin-polarised, light settings): 15 s (14 atoms, 15 k-points) and 54 s (28 atoms, 8 k-points) on 4 vCPUs (Intel Xeon).", "r²SCAN+U relaxation (14 atoms, 48 k-points, spin-polarised, 8 steps): 79 s on 16 vCPUs (Intel Xeon).", "r²SCAN+U single point with band energies, 4 runs (28 atoms, spin-polarised): from 63 s (120 k-points, bands at 15 k-points) to 5.0 min (120 k-points, bands at 53 k-points) on 16 vCPUs, summing to 9.2 min.", "r²SCAN+U+SOC single point with band energies (28 atoms, 18 k-points, bands at 13 k-points): 4.8 min on 16 vCPUs (Intel Xeon).", "r²SCAN+U+SOC single point with band energies (28 atoms, 18 k-points, with a search for the band edges over many further k-points): 30 min on 32 vCPUs (Intel Xeon).", "Together these used 23 vCPU-hours."]}}